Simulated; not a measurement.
{"formula": "NaNdGa4S8", "space_group": "Fddd", "property": "electric field gradients and quadrupole couplings", "method": {"name": "r²SCAN", "program": "our DFT code", "known_error": "In our tests on 74 crystals, 83 quadrupole couplings of various elements lay typically 10% from the measured ones, and within 25% four times in five, though small ones can be far off."}, "notes": ["The gradients are for atoms at rest. Vzz is the tensor's principal value of largest size. A coupling is the size of eQVzz/h, for the isotope's tabulated quadrupole moment Q (Stone, IAEA, INDC(NDS)-0833, 2021). A site's number counts its element's sites in the structure's order.", "Any hyperfine field from the 4f moments of Nd is left out.", "The remaining notes are on the crystal's structure and ground state.", "Nd is calculated as trivalent, with its 4f electrons held in the core, so their moment and levels are left out. Its PAW file is pslibrary's, regenerated with an added f projector that was set by agreement with VASP.", "The gap in r²SCAN is usually too narrow, but the 4f levels that are left out, above all Pr's and Tb's, can really lie inside a wide gap, and make the real one narrower still."], "caution": "Some of these results are doubtful; see the notes after them.", "values": {"sites": {"Na": {"Vzz_1e21_V_per_m2": 0.27, "asymmetry": 0.78, "isotope": "23Na", "quadrupole_coupling_size_MHz": 0.682, "highest_NQR_line_MHz": 0.374}, "Nd1": {"Vzz_1e21_V_per_m2": null}, "Nd2": {"Vzz_1e21_V_per_m2": null}, "Ga1": {"Vzz_1e21_V_per_m2": -3.93, "asymmetry": 0.27, "Vzz_axis": "at 17° to its shortest bond (to S)", "isotope": "69Ga", "quadrupole_coupling_size_MHz": 16.3, "highest_NQR_line_MHz": 8.23}, "Ga2": {"Vzz_1e21_V_per_m2": -3.56, "asymmetry": 0.6, "Vzz_axis": "at 23° to its shortest bond (to S)", "isotope": "69Ga", "quadrupole_coupling_size_MHz": 14.7, "highest_NQR_line_MHz": 7.78}, "S1": {"Vzz_1e21_V_per_m2": -8.28, "asymmetry": 0.94, "isotope": "33S", "quadrupole_coupling_size_MHz": 13.9, "highest_NQR_line_MHz": 7.91}, "S2": {"Vzz_1e21_V_per_m2": -8.33, "asymmetry": 0.7, "isotope": "33S", "quadrupole_coupling_size_MHz": 14.0, "highest_NQR_line_MHz": 7.53}, "S3": {"Vzz_1e21_V_per_m2": -8.3, "asymmetry": 0.73, "isotope": "33S", "quadrupole_coupling_size_MHz": 13.9, "highest_NQR_line_MHz": 7.55}, "S4": {"Vzz_1e21_V_per_m2": 9.14, "asymmetry": 0.93, "isotope": "33S", "quadrupole_coupling_size_MHz": 15.3, "highest_NQR_line_MHz": 8.7}}}, "structure": {"origin_choice": 2, "cell": {"a": 12.186, "b": 20.318, "c": 20.252}, "sites": [["Na", "16f", 0.125, 0.3716, 0.125], ["Nd", "8a", 0.125, 0.125, 0.125], ["Nd", "8b", 0.125, 0.125, 0.625], ["Ga", "32h", 0.086, 0.2505, 0.3046], ["Ga", "32h", 0.1245, 0.2526, 0.7611], ["S", "32h", 0.0025, 0.2539, 0.4062], ["S", "32h", 0.0039, 0.0846, 0.0022], ["S", "32h", 0.0053, 0.0842, 0.5027], ["S", "32h", 0.0154, -0.0001, 0.669]], "relaxed_in": "r²SCAN", "starting_structure": "a measured one from the Crystallography Open Database"}, "ground_state": {"method": "r²SCAN", "program": "our DFT code", "energy_above_hull_meV_per_atom": 0, "magnetic_order_without_4f_moments": "none"}, "notes_on_the_results": {"notes": ["In 10²¹ V/m², Vzz comes out as +8.49 (asymmetry 0.05) at Nd1 and +9.23 (asymmetry 0.13) at Nd2. That isn't given as a value, since the 4f electrons are frozen as a round shell, which leaves out their own gradient.", "By Löwdin's projections, Ga1's p orbital along the axis of Vzz holds 0.57 electrons, and the two across it 0.55 each on average; Ga2's p orbital along the axis of Vzz holds 0.57 electrons, and the two across it 0.55 each on average. These counts move charge from anions to cations, so they compare only between sites with like neighbours, and to about 0.03 electron. In our tests an imbalance of under 0.2 electron followed the gradient poorly.", "Where the asymmetry is near 1, Vzz's sign and axis say little."]}, "run_times": {"this_property": ["Our DFT code, r²SCAN single point with electric field gradients (56 atoms, 32 k-points): 35 s on 16 vCPUs (AMD EPYC).", "Our DFT code, r²SCAN single point (56 atoms, 32 k-points): 70 s on 16 vCPUs (AMD EPYC).", "Together these used 28 vCPU-minutes."]}}